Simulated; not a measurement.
{"formula": "Ba2Au2Al", "space_group": "C2/m", "property": "plasma frequency and Fermi velocity", "method": {"name": "r²SCAN", "program": "The DFT code and BoltzTraP2 26.3.1", "known_error": "In our tests on 28 metals, its plasma frequencies missed the measured ones by 13% in the median and were mostly too high, most of all in the magnets Fe and FeSn, at 1.7 and 2.6 times the measured."}, "notes": ["BoltzTraP2 interpolated the bands from 1411 irreducible k-points. The sums over the Fermi surface are at 300 K, without spin–orbit coupling. The plasma frequency is Drude's, unscreened. All electrons are taken to have one mean free path λ, which isn't calculated. Correlations that make electrons heavier are left out."], "structure": {"cell": {"a": 13.081, "b": 4.56, "c": 11.855, "beta": 120.17}, "sites": [["Ba", "4i", 0.0094, 0, 0.1626], ["Ba", "4i", 0.1756, 0, 0.6062], ["Au", "4i", 0.3238, 0, 0.9297], ["Au", "4i", 0.4935, 0, 0.3605], ["Al", "4i", 0.2792, 0, 0.124]], "relaxed_in": "r²SCAN", "starting_structure": "a calculated one from the Alexandria database"}, "values": {"plasma_frequency_eV": 2.52, "rms_fermi_velocity_1e5_m_per_s": 3.54, "resistivity_times_mean_free_path_1e-16_ohm_m2": 30.5, "lowest_plasma_frequency_eV": 1.62, "highest_plasma_frequency_eV": 2.96, "resistivity_times_mean_free_path_along_best_axis_1e-16_ohm_m2": 24.4, "resistivity_times_mean_free_path_along_worst_axis_1e-16_ohm_m2": 58.6}, "ground_state": {"method": "r²SCAN", "program": "dft", "energy_above_hull_meV_per_atom": 68, "magnetic_order": "none"}, "notes_on_the_results": {"notes": ["The plasma frequency is 2.96 eV along b, 2.77 at 11° from [101] and 1.62 at 5° from [10−1], with a root mean square of 2.52. On their own k-mesh, these sums have 0.59 states per eV and atom at the Fermi level.", "The resistivity times λ is 24.4 × 10⁻¹⁶ Ω m² along b, 24.8 at 8° from [101] and 58.6 at 2° from [10−1], with a harmonic mean of 30.5."]}, "run_times": {"this_property": ["r²SCAN single point with band energies, 7 runs (10 atoms, 160 k-points): from 14 s (bands at 208 k-points) to 52 s (bands at 1,411 k-points) on 16 vCPUs, summing to 3.4 min.", "BoltzTraP2, band interpolation and Boltzmann transport, 4 runs (10 atoms, 7 bands): from 2 s (72 irreducible k-points) to 8 s (1,411 irreducible k-points) on 4 vCPUs (Intel Xeon), summing to 16 s.", "Together these used 55 vCPU-minutes."]}}